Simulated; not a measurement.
{"formula": "SrCdCl4", "space_group": "I4_1/a", "property": "electric field gradients and quadrupole couplings", "method": {"name": "r²SCAN+rVV10", "program": "dft", "known_error": "In our tests on 74 crystals, 83 quadrupole couplings of various elements lay typically 10% from the measured ones, and within 25% four times in five, though small ones can be far off."}, "notes": ["The gradients are for atoms at rest. Vzz is the tensor's principal value of largest size. A coupling is the size of eQVzz/h, for the isotope's tabulated quadrupole moment Q (Stone, IAEA, INDC(NDS)-0833, 2021).", "The remaining notes are on the crystal's structure and ground state.", "The gap of a halide in r²SCAN+rVV10 is typically 25 to 35% too narrow, by our tests."], "values": {"sites": {"Sr": {"Vzz_1e21_V_per_m2": -0.51, "asymmetry": 0.0, "isotope": "87Sr", "quadrupole_coupling_size_MHz": 3.73, "highest_NQR_line_MHz": 0.622}, "Cd": {"Vzz_1e21_V_per_m2": 4.41, "asymmetry": 0.0}, "Cl": {"Vzz_1e21_V_per_m2": 9.2, "asymmetry": 0.4, "Vzz_axis": "towards a neighbouring Cd", "isotope": "35Cl", "quadrupole_coupling_size_MHz": 18.2, "highest_NQR_line_MHz": 9.32}}}, "structure": {"origin_choice": 2, "cell": {"a": 6.714, "c": 14.202}, "sites": [["Sr", "4a", 0, 0.25, 0.125], ["Cd", "4b", 0, 0.25, 0.625], ["Cl", "16f", 0.1811, 0.0123, 0.2847]], "relaxed_in": "r²SCAN+rVV10", "starting_structure": "a calculated one, made by putting other elements into a structure from the Materials Project or the Crystallography Open Database and relaxing it with the learned potential PET-OMat"}, "ground_state": {"method": "r²SCAN+rVV10", "program": "dft", "energy_above_hull_meV_per_atom": 22, "magnetic_order": "none"}, "notes_on_the_results": {"notes": ["By Löwdin's projections, Cl's p orbital along the axis of Vzz holds 1.80 electrons, and the two across it 1.90 each on average. These counts move charge from anions to cations, so they compare only between sites with like neighbours, and to about 0.03 electron. In our tests an imbalance of under 0.2 electron followed the gradient poorly."]}, "run_times": {"this_property": ["r²SCAN+rVV10 single point with electric field gradients (12 atoms, 128 k-points): 30 s on 4 vCPUs (Intel Xeon).", "r²SCAN+rVV10 single point (12 atoms, 128 k-points): 55 s on 4 vCPUs (Intel Xeon).", "Together these used 5.7 vCPU-minutes."]}}